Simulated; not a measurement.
{"formula": "Fe4Co3Ir", "space_group": "P4/mmm", "property": "magnetocrystalline anisotropy and orbital moments", "method": {"name": "r²SCAN with spin–orbit coupling, in the projected form, by second variation, summed by tetrahedra, without the spins' canting", "program": "dft", "known_error": "On 20 ferromagnetic metals in our tests, given their measured structures and orders, it had the measured easy direction for 16 and the anisotropy constant within a factor of two for 10, but another order can reverse its sign. r²SCAN has no unique form for spins that can tilt. On 60 random magnets with small cells, in the DFT code but with smearing, older PAW data and coarser k-meshes, the spin–orbit part in its multicollinear form, which we trust less, differed from the projected form's by a median of 21%, and had the other sign for 6."}, "notes": ["The anisotropy is for 0 K, and includes the dipolar energy. We haven't tested the orbital moments against measurements.", "An element's sites are numbered as they come in the structure.", "The remaining notes are on the crystal's structure and ground state.", "r²SCAN puts the magnetic metals Cr, Fe and Co too low in energy beside many of their compounds, so one that has been made can seem unstable, most of all where that element is among its competing phases.", "The magnetic orders were compared without spin–orbit coupling, which is strong on Ir, and can change which is lowest.", "r²SCAN can give a metal moments that are too large, or that the real one lacks, and can choose the wrong order."], "caution": "Some of these results are doubtful; see the notes after them.", "values": {"anisotropy_constant_MJ_per_m3": 0.1, "anisotropy_energy_meV_per_magnetic_atom": 0.0087, "easy_axis": "c", "direction_is_clear_of_the_k_point_error": false, "spin_magnetisation_T": 2.28, "orbital_moments_μB": {"spins along c": {"Fe": 0.073, "Co1": 0.066, "Co2": 0.071, "Co3": 0.062, "Ir": 0.116}, "spins along a": {"Fe": 0.073, "Co1": 0.066, "Co2": 0.071, "Co3": 0.063, "Ir": 0.116}}}, "structure": {"cell": {"a": 4.079, "c": 5.796}, "sites": [["Fe", "4i", 0, 0.5, 0.2407], ["Co", "1a", 0, 0, 0], ["Co", "1b", 0, 0, 0.5], ["Co", "1c", 0.5, 0.5, 0], ["Ir", "1d", 0.5, 0.5, 0.5]], "relaxed_in": "r²SCAN", "starting_structure": "a calculated one from the Alexandria database"}, "ground_state": {"method": "r²SCAN", "program": "dft", "energy_above_hull_meV_per_atom": 13, "magnetic_order": "ferromagnetic"}, "notes_on_the_results": {"notes": ["Spin–orbit coupling is added to the collinear state by second variation. In r²SCAN the spin moments within atomic spheres are Fe 3.18, Co1 1.98, Co2 2.02, Co3 1.99, Ir 0.89 μB. The magnetic atoms are taken to be those of Fe, Co1, Co2 and Co3.", "The easy axis comes out as c. Spins at right angles to it, along a, cost 0.0087 meV per magnetic atom more, so K = 0.102 MJ/m³, to within about 0.094 from the k-points and how they are summed. K is too near its error, so which direction is easier isn't settled.", "In meV per magnetic atom, the energy along a less that along c is made of +0.0061 from spin–orbit coupling in second variation with smearing, +0.0041 from removing the smearing and −0.0014 from the dipolar fields between the atoms (without a sample's shape). Half the change in each element's spin–orbit energy is Fe +0.0051, Co +0.0111, Ir −0.0231. That splits what two elements cause together equally between them, and would add up to the first part if second order were exact. Here the shares add up to −0.0069, which is far from it, so they are at best a rough guide to which element causes the anisotropy.", "Orbital moments are means over a site's atoms, projected on orthogonalised (Löwdin) atomic orbitals, in second variation, and positive where parallel to the atom's spin.", "The anisotropy field 2|K|/M would be 0.112 T and the hardness 0.16, but no field, magnetic hardness or energy product is given as a value, since K's sign isn't settled.", "The elements' parts nearly cancel, so second variation may be far off a self-consistent result.", "The dipolar part is summed over the spin density of the run without spin–orbit coupling. It leaves out each atom's field on itself, taking an atom to be all the points that lie nearest to it.", "In its projected form, r²SCAN sees the spin density only along the direction that is being tested, so a tilt of the spins away from that direction has no exchange field. Symmetry lets the spins cant when they lie along some of these directions. The projected form leaves out the energy of that canting, which can exceed the whole anisotropy, and reverse its sign.", "By the DFT code's own check, second variation's spin–orbit part may be off even in sign, through terms of higher order in the coupling or too coarse a k-mesh.", "The finest k-mesh has 15,309 points. The directions' energies are summed on it by tetrahedra, which have no smearing but converge more slowly with the k-mesh. The density, the spin and orbital moments and the elements' shares have a Gaussian smearing of 0.1 eV. The PAW data and the cutoff, of 627 eV, are the defaults of the DFT code."]}, "run_times": {"this_property": ["r²SCAN single point (8 atoms, 567 k-points, spin-polarised): 28 s on 4 vCPUs (Intel Xeon).", "NumPy and SciPy, dipolar sum over the spin density: 5 s on 4 vCPUs (Intel Xeon).", "r²SCAN single point with force-theorem magnetic anisotropy, continued from the converged state, 2 runs (8 atoms, 567 k-points, spin-polarised): 5.1 min (4,536-point k-mesh for the non-self-consistent bands) and 12 min (15,309-point k-mesh for the non-self-consistent bands) on 4 vCPUs (Intel Xeon).", "Together these used 70 vCPU-minutes."]}}